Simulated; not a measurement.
{"formula": "Ca2MgSi2O7", "space_group": "P2_1/c", "property": "dielectric response", "method": {"name": "r²SCAN perturbation theory, at 0 K", "program": "dft", "known_error": "In our tests against measurements, in r²SCAN, electronic permittivities of main-group and closed-shell compounds were typically 4% too high (65 crystals), and static ones under 20 were 4% off (85, mostly measured at room temperature)."}, "notes": ["The indices and the reflectance, at normal incidence, hold well below the gap and above the vibrations, and the polarisability is by Clausius and Mossotti's relation. A single permittivity is a mean over directions, and the single index and the reflectance follow from the mean electronic permittivity. The principal indices are listed lowest first, and the birefringence is their spread.", "Tensors have x along a and y in the plane of a and b, and a Born tensor is that of the atom at its site's listed position, with a row for each direction of the field. An element's sites are numbered in the structure's order.", "The listed frequencies are harmonic, at Γ and transverse, with each degenerate set given once. Stability away from Γ wasn't calculated.", "The remaining notes are on the crystal's structure and ground state.", "The gap in r²SCAN is typically 20 to 30% too narrow, by our tests."], "values": {"static_permittivity": 12.1, "electronic_permittivity": 2.81, "ionic_permittivity": 9.3, "refractive_index": 1.68, "principal_refractive_indices": [1.668, 1.68, 1.682], "birefringence": 0.014, "reflectance_below_the_gap": 0.064, "electronic_polarisability_Å3_per_formula_unit": 13.3, "static_permittivity_tensor": [[9.19, 0, -0.67], [0, 17.7, 0], [-0.67, 0, 9.43]], "electronic_permittivity_tensor": [[2.79, 0, -0.01], [0, 2.83, 0], [-0.01, 0, 2.82]], "born_charges_e": [{"site": "Ca1", "mean": 2.42, "tensor": [[2.41, -0.15, 0.05], [-0.14, 2.35, -0.03], [-0.07, 0.01, 2.51]]}, {"site": "Ca2", "mean": 2.43, "tensor": [[2.38, 0.24, -0.14], [0.25, 2.4, 0], [-0.02, 0.07, 2.5]]}, {"site": "Mg", "mean": 1.97, "tensor": [[1.97, -0.05, 0.17], [-0.03, 2.15, 0], [0.17, 0.04, 1.79]]}, {"site": "Si1", "mean": 2.98, "tensor": [[2.84, -0.06, 0.02], [-0.15, 3.05, -0.01], [0.05, -0.05, 3.06]]}, {"site": "Si2", "mean": 2.87, "tensor": [[2.82, -0.2, -0.12], [0, 2.92, 0.01], [-0.11, 0.05, 2.88]]}, {"site": "O1", "mean": -1.79, "tensor": [[-1.69, 0.06, -0.22], [0.03, -1.81, 0.36], [-0.19, 0.39, -1.87]]}, {"site": "O2", "mean": -1.89, "tensor": [[-1.92, 0.02, 0.35], [0.05, -1.68, 0.02], [0.32, 0.07, -2.06]]}, {"site": "O3", "mean": -1.78, "tensor": [[-1.45, -0.22, -0.02], [-0.27, -2.11, 0.23], [-0.02, 0.22, -1.77]]}, {"site": "O4", "mean": -1.82, "tensor": [[-1.59, -0.06, -0.1], [-0.1, -1.88, -0.26], [-0.08, -0.21, -1.98]]}, {"site": "O5", "mean": -1.83, "tensor": [[-1.95, -0.48, -0.17], [-0.44, -2.14, -0.4], [-0.16, -0.36, -1.39]]}, {"site": "O6", "mean": -1.79, "tensor": [[-1.73, 0.16, 0.29], [0.09, -1.57, 0.07], [0.31, 0.04, -2.07]]}, {"site": "O7", "mean": -1.79, "tensor": [[-2.09, -0.04, -0.1], [-0.07, -1.69, -0.06], [-0.19, -0.09, -1.61]]}], "infrared_active_frequencies_cm-1": [68, 90, 95, 108, 129, 129, 133, 134, 151, 160, 163, 180, 184, 190, 200, 206, 207, 235, 238, 240, 245, 250, 264, 270, 275, 294, 305, 313, 318, 334, 337, 343, 370, 371, 374, 389, 424, 441, 448, 458, 468, 474, 476, 494, 512, 520, 544, 561, 572, 574, 592, 614, 615, 689, 697, 842, 847, 899, 901, 922, 923, 930, 945, 945, 959, 967, 990, 1011, 1032], "permittivity_that_each_adds": [2.46, 0.89, 0.12, 0.41, 0.11, 0.09, 0.16, 0.34, 0.46, 0.02, 0.22, 0.09, 0.31, 0.01, 0.6, 0.01, 0.27, 0.27, 0.05, 0.0, 0.21, 0.01, 0.05, 0.0, 0.17, 0.09, 0.08, 0.01, 0.31, 0.0, 0.07, 0.01, 0.01, 0.03, 0.03, 0.16, 0.0, 0.14, 0.05, 0.0, 0.05, 0.05, 0.0, 0.01, 0.07, 0.07, 0.0, 0.03, 0.02, 0.0, 0.09, 0.03, 0.0, 0.03, 0.0, 0.06, 0.03, 0.07, 0.02, 0.08, 0.02, 0.02, 0.01, 0.07, 0.0, 0.06, 0.05, 0.02, 0.0], "other_optical_frequencies_cm-1": [65, 85, 107, 115, 124, 133, 140, 143, 148, 152, 161, 165, 176, 178, 188, 189, 198, 200, 208, 218, 223, 225, 236, 246, 247, 256, 257, 280, 283, 287, 315, 322, 323, 337, 345, 351, 384, 387, 389, 390, 444, 445, 468, 475, 490, 499, 512, 519, 538, 552, 558, 570, 578, 578, 629, 634, 706, 709, 846, 846, 908, 912, 927, 929, 934, 937, 940, 971, 978, 988, 1001, 1012], "highest_polar_longitudinal_frequency_cm-1": 1064}, "measured": ["Measured on Ca2MgSi2O7 (akermanite, P-421m): refractive index 1.63 (at 589 nm, single value for birefringent crystal).", "Measured on Ca2MgSi2O7 (akermanite, P-421m): refractive index 1.633 (at 589 nm).", "Measured on Ca2MgSi2O7 (åkermanite, P-421m): size of the birefringence 0.006.", "Measured on Ca2MgSi2O7 (akermanite, P-421m): size of the birefringence 0.007 (at 589 nm).", "Measured on Ca2MgSi2O7 (P-421m): static permittivity 11.83 (in the basal plane, two-terminal capacitance at 1 MHz).", "Measured on Ca2MgSi2O7 (P-421m): static permittivity 11.7 (in the basal plane, 295 K, capacitance)."], "structure": {"cell": {"a": 9.122, "b": 7.71, "c": 9.826, "beta": 121.43}, "sites": [["Ca", "4e", 0.0702, 0.2175, 0.026], ["Ca", "4e", 0.4187, 0.5536, 0.6987], ["Mg", "4e", 0.2155, 0.6052, 0.8882], ["Si", "4e", 0.1607, 0.541, 0.2878], ["Si", "4e", 0.3864, 0.2295, 0.4181], ["O", "4e", 0.0045, 0.0619, 0.6404], ["O", "4e", 0.1426, 0.5512, 0.4442], ["O", "4e", 0.179, 0.7287, 0.2243], ["O", "4e", 0.2503, 0.095, 0.2837], ["O", "4e", 0.3404, 0.0705, 0.8408], ["O", "4e", 0.3745, 0.2266, 0.5759], ["O", "4e", 0.432, 0.6856, 0.0671]], "relaxed_in": "r²SCAN", "starting_structure": "a calculated one from the Materials Project"}, "ground_state": {"method": "r²SCAN", "program": "dft", "energy_above_hull_meV_per_atom": 20, "magnetic_order": "none"}, "notes_on_the_results": {"notes": ["Of the 9.30 that the ions add to the mean permittivity, 2.46 comes from the vibration at 68 cm⁻¹ (kinetic energy 71% Ca and 18% O) and 0.89 from that at 90 cm⁻¹ (69% O and 17% Ca). The polar vibrations' mean frequency, weighted by what each adds and taken over inverse squares, is 106 cm⁻¹.", "The lowest optical vibration's kinetic energy is 79% Ca and 14% O, and the highest one's 52% O and 48% Si.", "The structure's symmetry forbids piezoelectricity."]}, "run_times": {"this_property": ["r²SCAN DFPT Γ-point phonons, permittivity and Born charges with their ground state (48 atoms, 3×3×3 k-mesh, further k-points of its own for the field's response): 2.2 min on 16 vCPUs (AMD EPYC)."]}}